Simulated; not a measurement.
{"formula": "Pd13B2", "space_group": "P-1", "property": "relaxed structure and formation energy", "method": {"name": "r²SCAN", "program": "dft", "known_error": "On alloys and other crystals with few anions or none in our tests, it missed measured formation enthalpies by 0.05 eV per atom and volumes by 1.5% on average. Its competing phases and elements may have used one too. Put on one zero, their energies agreed within 0.13 meV per atom in nine of ten, but about one magnetic run in fifty ended in another state."}, "notes": ["A learned potential took the relaxation's first steps, and DFT finished it. No distortion of lower symmetry was looked for, except any that an order of spins or orbitals brings, so the crystal may be unstable against one.", "The hull is built from a list of measured and predicted phases of these elements, in the same method. Most of those were relaxed by a learned potential and then loosely by DFT, which in a few left the potential's cell as it was.", "In our tests the cohesive energies of 22 transition metals missed by 0.4 eV per atom on average, and a compound carries its elements' errors in proportion.", "The states at the Fermi level are averaged over about 0.1 eV.", "A label such as Pd1 counts that element's sites, in the structure's order.", "Our list of phases has no other structure of this formula, so none was compared."], "structure": {"cell": {"a": 4.899, "b": 6.305, "c": 7.59, "alpha": 65.55, "beta": 88.75, "gamma": 82.6}, "sites": [["Pd", "1a", 0, 0, 0], ["Pd", "2i", 0.0696, 0.5317, 0.3069], ["Pd", "2i", 0.1643, 0.0718, 0.6142], ["Pd", "2i", 0.2317, 0.6108, 0.9256], ["Pd", "2i", 0.3087, 0.1641, 0.2257], ["Pd", "2i", 0.3927, 0.6852, 0.5504], ["Pd", "2i", 0.4582, 0.2343, 0.8492], ["B", "2i", 0.2005, 0.8368, 0.286]], "relaxed_in": "r²SCAN", "before_relaxation": {"source": "a calculated one from the Alexandria database", "space_group": "P-1", "cell": {"a": 4.962, "b": 6.372, "c": 7.641, "alpha": 65.36, "beta": 88.71, "gamma": 82.65}, "sites": [["Pd", "1a", 0, 0, 0], ["Pd", "2i", 0.0691, 0.5315, 0.3072], ["Pd", "2i", 0.1648, 0.0711, 0.6146], ["Pd", "2i", 0.2317, 0.6113, 0.9255], ["Pd", "2i", 0.3084, 0.1636, 0.2263], ["Pd", "2i", 0.3937, 0.6853, 0.55], ["Pd", "2i", 0.4582, 0.2342, 0.8489], ["B", "2i", 0.1991, 0.8371, 0.2853]]}}, "values": {"formation_energy_eV_per_atom": -0.169, "energy_above_hull_meV_per_atom": 18, "cohesive_energy_eV_per_atom": 4.55, "band_gap_eV": 0.0, "states_at_fermi_level_per_eV_per_atom": 0.72, "unenhanced_sommerfeld_coefficient_mJ_per_K2_per_mol_of_atoms": 1.7, "density_g_per_cm3": 11.03, "volume_Å3_per_atom": 14.1, "magnetic_order": "none", "dimensions_of_bonding": 3, "is_polar": false, "nearest_neighbours_Å": {"Pd–B": 2.02, "Pd–Pd": 2.75}, "neighbours": {"Pd1": "2 B at 2.17 Å (180° apart) and 12 Pd at 2.81 to 2.89 Å", "Pd2, Pd3, Pd5, Pd6 and Pd7": "1 B at 2.02 to 2.06 Å and 12 Pd at 2.75 to 2.99 Å", "Pd4": "12 Pd at 2.76 to 2.87 Å [cuboctahedron]", "B": "6 Pd at 2.02 to 2.17 Å [BPd₆ octahedron, angles 86 to 94°]"}, "lowest_mixture_of_other_formulas": [{"formula": "Pd6B", "space_group": "Fddd", "share_of_atoms": 0.933, "formation_energy_eV_per_atom": -0.2, "structure_is_from": "the Materials Project"}, {"formula": "Pd", "share_of_atoms": 0.067}], "energy_above_that_mixture_meV_per_atom": 18}, "notes_on_the_results": {"notes": ["The formation energy is relative to fcc Pd (ferromagnetic in r²SCAN, unlike the real metal; the moments lower it by about 10 meV per atom) and α-rhombohedral B.", "The relaxed crystal is itself among the listed phases, one from Alexandria.", "No lower state came from starting with parallel or opposed spins."]}, "run_times": {"relaxation_and_ground_state": ["The learned potential PET-MAD, first guess at the structure, which DFT may not use (15 atoms): 9 s on 4 vCPUs (Intel Xeon).", "r²SCAN single point (15 atoms, 45 k-points, spin-polarised): 26 s on 4 vCPUs (AMD EPYC).", "r²SCAN single point, 14 runs: from 9 s (15 atoms, 168 k-points, light settings) to 63 s (30 atoms, 96 k-points, spin-polarised, light settings) on 16 vCPUs (AMD EPYC), summing to 6.1 min.", "r²SCAN relaxation (15 atoms, 200 k-points, 6 steps): 31 s on 16 vCPUs (AMD EPYC).", "r²SCAN single point with band energies (15 atoms, 240 k-points, bands at 553 k-points): 38 s on 16 vCPUs (AMD EPYC).", "Together these used 2.0 vCPU-hours."]}}